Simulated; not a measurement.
{"formula": "LuBiO3", "space_group": "C2/c", "property": "orbital make-up of the electronic states", "method": {"name": "r²SCAN, with Löwdin's projections of the states", "program": "our DFT code", "known_error": "In our tests on 61 crystals, our DFT code and VASP agreed within 0.05 eV on a centre and 1 point on a share nine times in ten, but another choice of orbitals often changes a share by 10 to 60% of itself, and typically moves a centre by 0.1 eV, or by 0.3 for an early metal's d and 0.7 for a metal's p."}, "notes": ["Our DFT code projects the states on free atoms' orbitals, made orthogonal by Löwdin's method, and our own script averages over energy, so counts and shares are approximate.", "A shell's centre is the mean energy of the middle 80% of its filled states, over all its element's atoms, and its marks are the means around their 10% and 90% points. Its count includes its share of the bonds, so a formally empty shell has one too.", "What a shell has below the lowest energy that is counted, as in the 2s bands of N, O and F, is left out, so its count can be short.", "Energies are from the valence-band top, and states are counted down to −12 eV, or −17 for Bi 6s. A shell may have gaps between its marks, so its centre is a mean and needn't be a level. Weight in a distant band can pull a mark far out, and the centre too.", "The shares of the highest filled and the lowest empty state are means over any states that are degenerate with them. Those within 0.3 eV can differ, since a flatter band nearby can outweigh that state.", "The rest of the states lies in shells that aren't named, such as most elements' outer s, or in no orbital, as between the atoms. Most metals' empty p shells aren't projected on, so their neighbours' counts and shares take in part of that weight.", "The d shell of Lu is wide enough to take in part of the neighbours' states, so its weight in the filled states can be too high.", "r²SCAN puts Lu's filled 4f levels too high, so their centre is too shallow, and their share of the highest filled states can be too high.", "These states are calculated without spin–orbit coupling, which would split Bi 6p and Lu 4f.", "The remaining notes are on the crystal's structure and ground state.", "With spin–orbit coupling a gap in r²SCAN is usually too narrow, so it needn't be nearer the real one than the gap without."], "values": {"filled_shells": {"Lu 5d": {"electrons_per_atom": 1.2, "centre_eV": -2.74, "lower_mark_eV": -5.9, "upper_mark_eV": -0.9}, "Lu 4f": {"electrons_per_atom": 14.0, "centre_eV": -1.6, "lower_mark_eV": -2.1, "upper_mark_eV": -1.0}, "Bi 6s": {"electrons_per_atom": 1.7, "centre_eV": -7.92, "lower_mark_eV": -9.2, "upper_mark_eV": -0.8}, "Bi 6p": {"electrons_per_atom": 1.4, "centre_eV": -3.05, "lower_mark_eV": -4.1, "upper_mark_eV": -0.9}, "O 2p": {"electrons_per_atom": 5.0, "centre_eV": -1.99, "lower_mark_eV": -3.8, "upper_mark_eV": -0.4}}, "shares_within_0.3_eV_of_the_valence_band_top_percent": {"O 2p": 74, "Lu 4f": 12, "Bi 6s": 7, "Bi 6p": 4, "Lu 5d": 2, "the rest": 2}, "shares_within_0.3_eV_of_the_conduction_band_bottom_percent": {"Bi 6p": 54, "O 2p": 16, "Lu 5d": 11, "Bi 6s": 1, "the rest": 18}, "shares_of_the_highest_filled_state_percent": {"O 2p": 76, "Lu 4f": 11, "Bi 6s": 7, "Bi 6p": 3, "Lu 5d": 1, "the rest": 2}, "shares_of_the_lowest_empty_state_percent": {"Bi 6p": 53, "O 2p": 16, "Lu 5d": 11, "the rest": 19}}, "structure": {"cell": {"a": 10.25, "b": 6.096, "c": 10.459, "beta": 108.45}, "sites": [["Lu", "4c", 0.25, 0.25, 0], ["Lu", "4e", 0, 0.2497, 0.25], ["Bi", "8f", 0.1362, 0.1689, 0.6347], ["O", "8f", 0.0774, 0.1713, 0.0792], ["O", "8f", 0.1489, 0.0356, 0.8274], ["O", "8f", 0.1673, 0.4593, 0.368]], "relaxed_in": "r²SCAN", "starting_structure": "a calculated one from the Alexandria database"}, "ground_state": {"method": "r²SCAN", "program": "our DFT code", "energy_above_hull_meV_per_atom": 31, "magnetic_order": "none"}, "notes_on_the_results": {"notes": ["The remaining notes are on the crystal's structure and ground state.", "The crystal's relaxation began in space group Cc with 20 atoms in the primitive cell, and ended within 0.03 Å of the higher symmetry of space group C2/c.", "Without spin–orbit coupling, a wide gap in r²SCAN of an oxide of Bi is typically within about 10% of the measured edge of absorption."]}, "run_times": {"this_property": ["Our DFT code, r²SCAN single point with density of states (20 atoms, 75 k-points, 726-point k-mesh for the density of states): 1.8 min on 16 vCPUs (AMD EPYC)."]}}